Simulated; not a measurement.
{"material": "amorphous SiO₂/largely crystalline HfO₂ with an oxide layer of 50% Mo and 50% Pm", "family": "dipole layers between amorphous silica and largely crystalline hafnia", "design": {"dopant": "Mo", "codopant": "Pm", "share": 50}, "added_cations_1e14_per_cm2": {"Mo": 3.63, "Pm": 3.63}, "method": "Learned potentials made this structure. NEP89 quenched the two films, and PET-MAD relaxed them, and then, with every mass set to 25 u, melted the middle of the stack at 5000 K, held it at 3200 K for 4.5 ps, cooled it to 1400 K in 9 ps and then to 100 K, and relaxed it. r²SCAN in our DFT code at 500 eV (PAW, Γ point, dipole correction) then relaxed it for up to 12 steps, towards 0.12 eV/Å. Atoms tagged 0 stayed where the potentials put them, and those tagged 2 moved as one body. The undoped stacks' and crystalline oxides' values were calculated beforehand in our DFT code, with the same PAW files. A threshold shift is the vacuum step of a blank, which is the same stack with a layer of HfO₂, less this stack's. The learned potential is poor for open 4f shells, so it melted La in place of Pm, and only the DFT relaxation tells the two apart. There Pm is trivalent, with its 4f electrons held in the core, so their levels are left out of the gap.", "check_against_measurements": "This method missed its check: for six elements, differences between mean shifts were 0.32 V off, where 0.25 was allowed and predicting no change gives 0.44. That supports a large change's direction, and not its size. The other quantities are unchecked. No measured shift was compared for Mo. No measured shift was compared for Pm.", "limits": "There is no silicon channel, gate metal or fixed charge, and the layer was put at the interface by hand. The potentials have no explicit long-range electrostatics. PET-MAD's energies favour large dipoles more than r²SCAN's do, so it probably exaggerates differences between layers. The slab's free faces can set its gap. The melt's height is fixed by an assumed volume for each oxide, which the added thickness mostly repeats.", "note": "This is one small glass. Its step scatters from glass to glass by 0.6 to 1.2 V, depending on the layer, so only the mean of many is a prediction. A state's shares are as our DFT code divides it among the atoms, and another division would give other shares.", "caution": "Some of these results are doubtful; see the notes after them.", "zero_of_the_shifts": "The blank only adds HfO₂ to HfO₂, which should shift nothing, yet its vacuum step lies 0.26 ± 0.05 V from that of the stack with no layer, for an unknown cause. So the zero of these shifts is unsure by about that much, and those from the blank were mostly more negative than the measured ones.", "threshold_shift_of_all_cells_V": {"mean": -0.366, "standard_error": 0.074, "cells": 124, "mean_from_the_stack_with_no_layer": -0.095}, "r2SCAN": {"vacuum_step_hafnia_less_silica_eV": -0.974, "slab_gap_eV": 3.008, "highest_filled_state_shares": {"Si": 0.0, "O": 0.95, "Hf": 0.05, "Mo": 0.0, "Pm": 0.0}, "lowest_empty_state_shares": {"Si": 0.0, "O": 0.39, "Hf": 0.01, "Mo": 0.56, "Pm": 0.03}, "threshold_shift_V": -0.627, "largest_force_left_eV_per_angstrom": 0.107, "dopants": {"Mo": {"effective_coordination_number": 3.95, "oxygen_bond_angstrom": 1.775, "share_of_its_oxygens_on_Si": 0.06, "share_of_its_oxygens_on_Hf": 0.25}, "Pm": {"effective_coordination_number": 6.02, "oxygen_bond_angstrom": 2.38, "share_of_its_oxygens_on_Si": 0.24, "share_of_its_oxygens_on_Hf": 0.32}}, "Si_O_Si_bridges": 45, "oxygens_on_one_Si": 6, "O_O_bonds": 0}, "structure_from_the_learned_potentials": {"cell_angstrom": [10.5, 10.5, 30.0], "elements": "Si Si Si Si O Si O O O O O O O O Si O Si O O O O Si Si O Si O Si Si O Si O Si O O Si O O Si Si O Si O O O Si O Si O O O O O O O O Si O O O Si O O O O O O Si O O O Si O O O O Hf Hf Hf O O Hf O Hf O Hf O O Hf O O Hf Hf O O Hf Hf O O Hf Hf O O O O Hf O O Hf O Hf O O Hf O O O O O O O Hf O O O O Hf Hf O O O O O Hf Hf O O O O O O O O Hf Hf O O O Mo Mo Mo O O Pm O O O O Pm Pm O O O O O Pm O O Mo O O", "tags": "10110101010010101001100110010000001010010001110011011111001011010101111012222222211112211112212111111122111221212121221211121121221112221212222211111111111111111111111111", "positions_angstrom": [[4.22, 1.255, 11.122], [0.029, 0.477, 6.229], [5.939, 0.01, 12.817], [1.937, 2.347, 9.863], [0.359, 4.674, 5.59], [9.513, 2.586, 10.955], [9.82, 3.483, 7.612], [9.183, 1.109, 11.556], [0.684, 6.24, 7.8], [8.114, 8.953, 11.816], [0.181, 1.954, 5.578], [3.672, 9.9, 7.882], [0.013, 7.591, 9.896], [10.15, 7.222, 5.601], [4.322, 3.848, 9.514], [7.643, 7.976, 5.679], [10.326, 6.161, 9.197], [6.54, 6.491, 7.477], [8.519, 3.264, 5.309], [4.496, 10.412, 10.242], [7.604, 7.769, 14.027], [5.299, 6.483, 8.489], [2.772, 0.63, 7.28], [7.965, 2.06, 16.958], [8.145, 10.421, 11.104], [7.267, 3.893, 7.532], [9.726, 9.904, 8.75], [10.476, 5.097, 12.085], [4.418, 3.445, 7.981], [9.18, 8.419, 6.106], [9.658, 9.838, 5.43], [4.358, 3.107, 6.41], [4.987, 6.878, 5.398], [2.139, 1.494, 8.508], [8.635, 6.452, 14.184], [1.559, 10.446, 6.438], [1.251, 8.55, 12.045], [0.732, 6.16, 6.17], [6.57, 6.749, 5.889], [5.124, 7.979, 9.165], [3.713, 6.039, 6.061], [9.44, 8.628, 7.725], [3.912, 6.239, 7.665], [4.933, 2.704, 10.582], [3.989, 9.164, 9.299], [1.288, 5.301, 12.933], [8.556, 4.02, 8.486], [9.779, 0.637, 7.674], [6.919, 0.077, 14.11], [9.452, 6.249, 12.765], [2.232, 6.563, 5.668], [0.394, 2.504, 10.164], [5.195, 5.248, 9.643], [9.718, 3.527, 15.611], [8.395, 3.15, 9.872], [6.965, 7.961, 12.501], [7.074, 5.351, 5.238], [8.817, 5.601, 8.809], [9.569, 3.687, 12.164], [9.993, 3.36, 6.001], [0.228, 5.207, 10.464], [2.635, 1.539, 11.088], [3.708, 4.437, 5.713], [0.497, 9.961, 9.743], [3.584, 1.677, 6.321], [2.24, 1.38, 16.13], [7.146, 3.866, 5.907], [2.718, 3.795, 9.803], [2.639, 8.459, 9.832], [8.339, 10.15, 9.544], [1.146, 8.624, 10.478], [5.812, 2.971, 5.677], [0.734, 0.362, 21.058], [0.759, 6.729, 24.709], [7.763, 6.729, 24.702], [4.262, 0.11, 23.231], [6.012, 2.774, 24.332], [7.762, 0.112, 23.233], [6.012, 4.245, 22.939], [9.514, 6.774, 22.746], [9.511, 2.774, 24.338], [2.83, 6.497, 15.599], [4.317, 9.673, 19.339], [7.809, 2.896, 20.772], [0.779, 9.576, 19.4], [6.013, 6.773, 22.746], [9.513, 4.245, 22.947], [4.156, 4.37, 19.298], [2.53, 8.49, 19.113], [4.305, 5.638, 20.969], [7.769, 9.713, 19.492], [7.762, 5.36, 23.228], [7.758, 3.922, 24.759], [0.707, 5.65, 21.129], [0.762, 5.362, 23.234], [7.731, 4.369, 19.333], [4.224, 0.395, 21.039], [9.396, 8.442, 19.008], [0.763, 4.446, 19.548], [2.479, 1.782, 20.608], [7.591, 4.672, 17.158], [4.175, 2.919, 20.796], [2.509, 1.525, 22.749], [2.511, 9.498, 22.948], [9.537, 1.806, 20.652], [9.542, 0.492, 19.065], [6.249, 5.846, 19.022], [0.76, 0.112, 23.234], [6.014, 1.522, 22.748], [6.062, 7.054, 20.6], [2.508, 6.776, 22.75], [6.983, 2.832, 14.462], [4.262, 5.361, 23.23], [9.675, 3.189, 18.949], [4.264, 6.727, 24.704], [2.441, 0.47, 19.088], [9.511, 9.496, 22.942], [4.263, 3.92, 24.757], [6.058, 0.459, 19.197], [6.013, 9.494, 22.942], [5.966, 1.862, 20.616], [7.835, 0.401, 21.11], [7.785, 5.613, 21.063], [0.761, 1.48, 24.709], [2.412, 5.707, 19.151], [9.476, 7.048, 20.63], [2.512, 2.774, 24.334], [9.435, 0.953, 15.091], [7.76, 9.171, 24.759], [0.759, 9.172, 24.76], [4.353, 8.178, 20.766], [0.746, 2.942, 20.95], [2.559, 7.081, 20.604], [2.511, 8.024, 24.336], [4.262, 9.169, 24.758], [0.762, 3.922, 24.762], [0.732, 8.126, 20.828], [7.762, 1.479, 24.708], [7.762, 8.214, 20.921], [4.261, 1.478, 24.703], [2.512, 4.247, 22.945], [9.511, 1.525, 22.752], [6.012, 8.023, 24.332], [9.511, 8.023, 24.332], [4.084, 9.844, 17.239], [6.188, 8.477, 18.937], [4.635, 0.974, 12.691], [8.553, 9.977, 14.879], [2.511, 10.186, 16.455], [7.976, 3.406, 15.835], [6.659, 6.505, 11.957], [6.741, 0.606, 11.521], [10.424, 1.728, 17.101], [9.828, 9.102, 14.123], [4.745, 4.864, 14.246], [5.6, 6.874, 16.143], [7.677, 5.197, 14.459], [1.175, 7.398, 13.986], [7.759, 7.045, 17.189], [2.374, 3.224, 19.028], [5.955, 3.312, 19.137], [8.196, 9.374, 16.505], [5.637, 8.924, 12.623], [0.881, 9.823, 17.241], [6.427, 4.344, 12.689], [9.491, 5.721, 19.071], [9.563, 6.76, 15.446], [4.359, 5.682, 15.785], [2.499, 9.337, 14.948], [4.259, 4.573, 17.183]]}, "structure_after_r2SCAN": {"cell_angstrom": [10.5, 10.5, 30.0], "elements": "Si Si Si Si O Si O O O O O O O O Si O Si O O O O Si Si O Si O Si Si O Si O Si O O Si O O Si Si O Si O O O Si O Si O O O O O O O O Si O O O Si O O O O O O Si O O O Si O O O O Hf Hf Hf O O Hf O Hf O Hf O O Hf O O Hf Hf O O Hf Hf O O Hf Hf O O O O Hf O O Hf O Hf O O Hf O O O O O O O Hf O O O O Hf Hf O O O O O Hf Hf O O O O O O O O Hf Hf O O O Mo Mo Mo O O Pm O O O O Pm Pm O O O O O Pm O O Mo O O", "tags": "10110101010010101001100110010000001010010001110011011111001011010101111012222222211112211112212111111122111221212121221211121121221112221212222211111111111111111111111111", "positions_angstrom": [[4.191, 1.246, 11.124], [0.029, 0.477, 6.229], [5.942, -0.002, 12.752], [1.935, 2.354, 9.854], [0.359, 4.674, 5.59], [9.545, 2.646, 10.956], [9.82, 3.483, 7.612], [9.169, 1.186, 11.555], [0.684, 6.24, 7.8], [8.184, 9.052, 11.794], [0.181, 1.954, 5.578], [3.672, 9.9, 7.882], [-0.025, 7.606, 9.886], [10.15, 7.222, 5.601], [4.316, 3.842, 9.512], [7.643, 7.976, 5.679], [10.327, 6.172, 9.187], [6.54, 6.491, 7.477], [8.519, 3.264, 5.309], [4.442, 10.396, 10.246], [7.677, 7.777, 13.904], [5.299, 6.483, 8.489], [2.772, 0.63, 7.28], [8.005, 2.143, 16.652], [8.151, 10.506, 11.069], [7.267, 3.893, 7.532], [9.726, 9.904, 8.75], [10.608, 5.154, 12.032], [4.418, 3.445, 7.981], [9.18, 8.419, 6.106], [9.658, 9.838, 5.43], [4.358, 3.107, 6.41], [4.987, 6.878, 5.398], [2.139, 1.494, 8.508], [8.731, 6.479, 14.006], [1.559, 10.446, 6.438], [1.298, 8.551, 12.004], [0.732, 6.16, 6.17], [6.57, 6.749, 5.889], [5.118, 7.978, 9.16], [3.713, 6.039, 6.061], [9.44, 8.628, 7.725], [3.912, 6.239, 7.665], [4.924, 2.694, 10.576], [3.969, 9.15, 9.292], [1.409, 5.375, 12.889], [8.556, 4.02, 8.486], [9.779, 0.637, 7.674], [6.94, 0.061, 14.024], [9.614, 6.366, 12.632], [2.232, 6.563, 5.668], [0.386, 2.51, 10.111], [5.199, 5.237, 9.64], [9.793, 3.533, 15.262], [8.39, 3.194, 9.898], [7.039, 7.996, 12.38], [7.074, 5.351, 5.238], [8.817, 5.601, 8.809], [9.688, 3.756, 12.136], [9.993, 3.36, 6.001], [0.327, 5.221, 10.405], [2.614, 1.559, 11.094], [3.708, 4.437, 5.713], [0.495, 9.966, 9.739], [3.584, 1.677, 6.321], [2.191, 1.536, 15.772], [7.146, 3.866, 5.907], [2.716, 3.801, 9.792], [2.612, 8.421, 9.762], [8.337, 10.206, 9.516], [1.142, 8.616, 10.45], [5.812, 2.971, 5.677], [0.81, 0.478, 20.64], [0.84, 6.849, 24.28], [7.844, 6.849, 24.273], [4.344, 0.23, 22.803], [6.093, 2.894, 23.903], [7.843, 0.232, 22.804], [6.093, 4.365, 22.51], [9.595, 6.894, 22.318], [9.592, 2.894, 23.91], [2.978, 6.733, 15.318], [4.418, 9.78, 18.894], [7.898, 2.997, 20.345], [0.837, 9.682, 18.988], [6.094, 6.893, 22.318], [9.594, 4.365, 22.519], [4.186, 4.455, 18.903], [2.602, 8.612, 18.679], [4.407, 5.753, 20.527], [7.841, 9.833, 19.029], [7.844, 5.48, 22.8], [7.839, 4.042, 24.33], [0.774, 5.761, 20.698], [0.843, 5.482, 22.806], [7.829, 4.462, 18.917], [4.285, 0.505, 20.591], [9.476, 8.529, 18.612], [0.838, 4.556, 19.127], [2.542, 1.878, 20.177], [7.69, 4.755, 16.763], [4.233, 3.018, 20.389], [2.59, 1.645, 22.321], [2.592, 9.618, 22.519], [9.618, 1.912, 20.23], [9.626, 0.606, 18.637], [6.475, 6.028, 18.59], [0.841, 0.232, 22.806], [6.095, 1.642, 22.32], [6.147, 7.182, 20.185], [2.589, 6.896, 22.322], [7.046, 2.874, 14.097], [4.343, 5.481, 22.802], [9.782, 3.285, 18.517], [4.345, 6.847, 24.276], [2.457, 0.602, 18.626], [9.592, 9.616, 22.514], [4.344, 4.04, 24.329], [6.134, 0.601, 18.764], [6.094, 9.614, 22.514], [6.042, 1.981, 20.193], [7.919, 0.507, 20.666], [7.879, 5.717, 20.661], [0.842, 1.6, 24.281], [2.486, 5.821, 18.738], [9.551, 7.157, 20.22], [2.593, 2.894, 23.906], [9.452, 0.941, 14.891], [7.842, 9.291, 24.331], [0.84, 9.292, 24.331], [4.42, 8.292, 20.338], [0.822, 3.064, 20.536], [2.638, 7.21, 20.173], [2.592, 8.144, 23.907], [4.344, 9.289, 24.33], [0.843, 4.042, 24.333], [0.815, 8.237, 20.417], [7.843, 1.599, 24.28], [7.837, 8.335, 20.485], [4.342, 1.598, 24.275], [2.593, 4.367, 22.517], [9.592, 1.645, 22.324], [6.093, 8.143, 23.903], [9.592, 8.143, 23.904], [4.141, 10.039, 16.826], [6.237, 8.608, 18.536], [4.614, 0.927, 12.674], [8.592, 9.954, 14.747], [2.516, 10.352, 16.126], [8.047, 3.446, 15.482], [6.82, 6.569, 11.737], [6.713, 0.63, 11.449], [10.476, 1.831, 16.749], [9.902, 9.04, 14.097], [4.845, 5.053, 13.908], [5.773, 6.977, 15.858], [7.785, 5.202, 14.144], [1.211, 7.454, 13.909], [7.901, 7.098, 16.96], [2.44, 3.326, 18.61], [6.02, 3.472, 18.762], [8.184, 9.432, 16.397], [5.682, 8.907, 12.516], [0.865, 9.952, 16.858], [6.457, 4.464, 12.477], [9.544, 5.84, 18.64], [9.626, 6.726, 15.306], [4.487, 5.862, 15.464], [2.478, 9.461, 14.646], [4.356, 4.708, 16.815]]}, "notes_on_the_results": {"known_limit": "Where our DFT code holds a lanthanide's 4f shell in the core, it uses pslibrary's PAW files with an added f projector. That projector was set by agreement with VASP, so a repeat in VASP isn't wholly independent. "}, "run_times": ["melt and quench of 2 cells with the learned potential PET-MAD, 64 runs (170 atoms): 2,472 to 7,018 s each on 4 vCPUs (AMD EPYC, Intel Xeon).", "r²SCAN relaxation in our DFT code, 126 runs (170 atoms): 130 to 1,284 s each on 16 vCPUs (AMD EPYC, Intel Xeon).", "HSE06 single point in our DFT code, 4 runs (170 atoms): 498 to 1,972 s each on 16 vCPUs (AMD EPYC, Intel Xeon)."]}